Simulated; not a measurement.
{"property": "capture of carriers at a defect's level", "host": "SiGe, ordered as zinc blende (the real alloy is random)", "formula": "SiGe", "space_group": "F-43m", "defect": "an interstitial H next to an interstitial O", "symbol": "H_i–O_i", "level": "(0/-1)", "series": ["Capture at the levels of H_i–O_i in SiGe, ordered as zinc blende (the real alloy is random)", "Capture at the (0/-1) level of H_i in SiGe, ordered as zinc blende (the real alloy is random), alone and with a neighbouring defect", "Capture at the (0/-1) level of O_i in SiGe, ordered as zinc blende (the real alloy is random), alone and with a neighbouring defect"], "method": "Every value is calculated by DFT, and not measured, in our plane-wave PAW DFT code. Each is under its method's name: the screened hybrid HSE06; DD-r²SCAN, which is r²SCAN with a share of 1/ε∞ = 0.081 of unscreened exact exchange; the middle-range hybrid HISS; or plain r²SCAN, whose gap is too narrow. The cell has 216 sites, on r²SCAN's lattice, with a shifted 2×2×2 k-mesh and smooth cutoffs centred on 510 eV (HSE06 and HISS) and 540 eV (DD-r²SCAN and r²SCAN). The defect's runs and the band edges take large frozen cores for Ge. Each charge's start came from a search of many sites, shapes and spins in r²SCAN and HSE06, on an earlier build. HSE06 relaxed those starts. To find two states that a downhill path joins, one charge's structure is then given the other charge and relaxed. Each method relaxed both states at those spins, and followed each along the line through the minima, with closed shells kept unpolarised. Lower electronic states were searched for at both minima's structures, and not at the other points. The points take a looser SCF tolerance than the default, which moved a test's energy by under 0.2 meV. Where the carrier leaves its orbital on the defect, the difference of the two curves is extended as a straight line. Levels have Kumagai and Oba's correction (Phys. Rev. B 89, 195205), and count from that method's own band edges. Cross-sections follow Alkauskas, Yan and Van de Walle (Phys. Rev. B 90, 075202), on each method's anharmonic curves. All take HSE06's electron–phonon coupling with the bands within 26 meV of the edge, uncorrected for the cell's charge, and a point charge's Sommerfeld factor at HSE06's harmonic mean mass. That analysis is by our own code. There is no spin–orbit coupling, dispersion term, vibrational entropy or narrowing of the gap by vibrations.", "lab_check": {"result": "This kind missed most of the marks that were set before it was compared with measurements. Only its levels passed. The figures are HSE06's, mostly for Si, Ge and GaN, and no gate oxide or silicon nitride was checked.", "levels": "Passed in HSE06 and DD-r²SCAN, and missed in the other two. 55 of 57 were found, and missed by 0.13 eV on average (10% of the gap), and by up to 0.67. DD-r²SCAN's missed by 0.13, HISS's by 0.18 and r²SCAN's by 0.28. Differences within a host missed by 0.14 eV, which is 90% of their mean size, though those over 0.2 eV had the right sign in 93% of pairs. The only three in oxides (Ga₂O₃ and ZnO) were all about 0.4 eV too shallow (34 to 71% of their depth). HSE06's gaps of GaN and AlN are 8% too narrow, and the other hybrids' 5 to 16% too wide. Oxides' gaps may be further off.", "relaxation_energies": "Missed. 20 were too large by 0.17 eV on average (53% of the measured mean), as an offset and not a factor, and the other hybrids' were larger still. In GaN about 0.07 eV of that comes from how the measured ones are defined. Changes within a host were good to 28%, and those over 0.1 eV had the right sign in 96% of pairs. Ten phonon energies were 37% too low, largely as they leave out the ions beyond the cell.", "light": "Missed. All 16 energies were too low, by 0.45 eV on average (17%; DD-r²SCAN's missed by 12% and HISS's by 11%) and by up to 1.3 in ZnO, though changes over 0.2 eV within a host all had the right sign. Ten widths in GaN were within 11% on average, but their order was unreliable.", "cross_sections": "Missed badly. 30 of 44 got a value. The 16 that release under three times their relaxation energy were off by a median factor of 10, and by up to 10⁵. The other 14 were off by a median factor of about 6,000, and by up to 10¹⁰ or more, nearly all too low, as were all 7 at attractive centres.", "barriers": "Missed. The cross-sections' own had a value for only 11, which missed by 0.02 eV on average, or as much as their size. Of the 16 classical barriers on the curves, 8 were under 0.1 eV, and the rest were 0.12 to 2.3 eV. So a high barrier or a small cross-section here doesn't show that the real capture is slow."}, "known_error": "A random sample, of 69 levels of 25 defects, was repeated in HSE06 in a cell about twice as large, at one k-point. In gaps over 2 eV the levels moved by 0.3% of the gap on average, the relaxation energies by 1.5% of their mean and the barriers by 5% of theirs. In narrower gaps those were 1.3%, 7% and 27%, the last mostly in a few cases. Cross-sections typically moved under twofold, but at worst by over 10⁵ (in Ge). By the later, fuller set of those repeats, about one in nine distances between the minima, and one in seven Huang–Rhys factors, moved by 10% or more. Searching 26 crossings in all coordinates changed their barriers by about 20% of their mean, and lowered 5 by over 0.1 eV. In a small cell, VASP's HSE06 repeated 172 sums of the two relaxation energies to 0.3% of their mean in the wider gaps, and to 0.5% in the narrower. In one more it ended in another electronic state, and was 55% higher. A barrier that rests on an extended curve is rough. Searching 61 defects again, with three times the random moves, found a lower state at 7 of their 183 stable charges (4%).", "definitions": "Q is the mass-weighted distance along the straight line from the higher charge's minimum (x = 0) to the lower's (x = 1). A charge's relaxation energy is its energy at the other's structure above its own minimum. Its phonon energy is from the cell's curvature along Q about that minimum, and its Huang–Rhys factor counts the phonons in its relaxation. A barrier on the curves is the least classical energy at which the two states meet, with the carrier at its band's edge. Tunnelling or a crossing off the line can make a real activation energy far lower, and a repulsive centre's field adds to it. Marcus's is (released − λ)²/4λ, for the mean relaxation energy λ, where the two are within twofold. A capture is inverted if it releases more than the final charge's relaxation energy. Light's energies are vertical ones, between the level and that band's edge. They're given where they lie in the gap and both charges keep the carrier on the defect, and don't show that it glows. A width is at half height, for a Gaussian. It takes one vibration along the line for all those in the cell, and so is narrower than they would give wherever soft and stiff ones both take part. A cross-section is for direct capture by many phonons alone, into one final structure, and is the coefficient over √(3kT/m), with the density-of-states mass. It leaves out capture through excited or hydrogen-like states, other vibrations, Auger capture and light, so a real one can be far larger. The carrier is taken to be in its band, though many oxides trap holes by themselves. A host's atom between the sites, with an empty site beside it, has sometimes just swung aside by about 1 Å, with its bonds whole. A small v is a vacancy.", "notes_with_values_in_HSE06_unless_they_name_another_method": ["Some of these results are doubtful; see the notes after them."], "band_gap_eV": {"HSE06": 1.09, "DD-r²SCAN": 1.1, "HISS": 1.35, "r²SCAN": 0.77}, "level_above_valence_band_eV": {"HSE06": 0.47, "DD-r²SCAN": 0.44, "HISS": 0.73, "r²SCAN": 0.25}, "distance_between_the_minima_u½Å": {"HSE06": 3.67, "DD-r²SCAN": 3.62, "HISS": 3.89, "r²SCAN": 3.44}, "longest_move_of_an_atom_Å": {"HSE06": 0.34, "DD-r²SCAN": 0.34, "HISS": 0.37, "r²SCAN": 0.32}, "states": [{"charge": 0, "net_spin_μB": 1, "structure_in_HSE06": "One H lies between the sites, with 1 Si at 1.52 Å. One O lies between the sites, with 1 Si at 1.63 Å and 1 Ge at 1.84 Å. Those two atoms are 2.46 Å apart. Of the host's other atoms, these have drawn apart: Ge–Si from 2.40 to 3.14 Å.", "relaxation_is_a_rough_one_from_an_extended_curve_in": "DD-r²SCAN and r²SCAN", "relaxation_energy_eV": {"HSE06": 0.35, "DD-r²SCAN": 0.35, "HISS": 0.47, "r²SCAN": 0.26}, "phonon_energy_meV": {"HSE06": 16, "DD-r²SCAN": 16, "HISS": 17, "r²SCAN": 15}, "Huang_Rhys_factor": {"HSE06": 21.0, "DD-r²SCAN": 22.0, "HISS": 27.0, "r²SCAN": 17.0}}, {"charge": -1, "net_spin_μB": 0, "structure_in_HSE06": "One H lies between the sites, with 1 Si at 1.60 Å. One O lies between the sites, with 1 Si at 1.64 Å and 1 Ge at 1.80 Å. Those two atoms are 2.34 Å apart.", "relaxation_energy_eV": {"HSE06": 0.48, "DD-r²SCAN": 0.48, "HISS": 0.52, "r²SCAN": 0.43}, "phonon_energy_meV": {"HSE06": 24, "DD-r²SCAN": 24, "HISS": 24, "r²SCAN": 23}, "Huang_Rhys_factor": {"HSE06": 20.0, "DD-r²SCAN": 20.0, "HISS": 22.0, "r²SCAN": 18.0}}], "electron_capture": {"reaction": "H_i–O_i(0) + e⁻ → H_i–O_i(-1)", "centre": "neutral", "energy_released_eV": {"HSE06": 0.62, "DD-r²SCAN": 0.66, "HISS": 0.63, "r²SCAN": 0.53}, "barrier_rests_on_an_extended_curve_in": "r²SCAN", "barrier_on_the_curves_eV": {"HSE06": 0.02, "DD-r²SCAN": 0.04, "HISS": 0.01, "r²SCAN": 0.01}, "Marcus's_barrier_eV": {"HSE06": 0.03, "DD-r²SCAN": 0.04, "HISS": 0.01, "r²SCAN": 0.03}, "emitted_light_eV": {"HSE06": 0.15, "DD-r²SCAN": 0.18, "HISS": 0.11, "r²SCAN": 0.1}, "absorbed_light_that_frees_the_carrier_eV": {"HSE06": 0.97, "HISS": 1.1}, "direct_multiphonon_cross_section_at_300_K_cm²": {"HSE06": 7.8e-15, "DD-r²SCAN": 7.8e-15}, "its_range_among_the_hybrids_in_decades": 0.0, "in_HSE06": {"coupling_eV_per_u½Å": 0.056, "coupling_taken_at": "H_i–O_i(0)", "Sommerfeld_factor_at_300_K": 1.0, "coefficient_at_300_K_cm³_per_s": 1.6e-07, "cross_section_cm²": {"150 K": 7e-15, "450 K": 7.2e-15}, "its_activation_energy_near_300_K_eV": 0.0}}, "hole_capture": {"reaction": "H_i–O_i(-1) + h⁺ → H_i–O_i(0)", "centre": "attractive", "energy_released_eV": {"HSE06": 0.47, "DD-r²SCAN": 0.44, "HISS": 0.73, "r²SCAN": 0.25}, "barrier_rests_on_an_extended_curve_in": "HSE06, DD-r²SCAN, HISS and r²SCAN", "barrier_on_the_curves_eV": {"HSE06": 0.01, "DD-r²SCAN": 0.01, "HISS": "0.1 to over 2.5, by where the extension begins", "r²SCAN": 0.0}, "Marcus's_barrier_eV": {"HSE06": 0.0, "DD-r²SCAN": 0.0, "HISS": 0.03, "r²SCAN": 0.01}, "emitted_light_eV": {"HSE06": 0.12, "HISS": 0.25}, "absorbed_light_that_frees_the_carrier_eV": {"HSE06": 0.95, "DD-r²SCAN": 0.92, "HISS": 1.24, "r²SCAN": 0.68}, "doubts_on_the_cross_section": "A value over 9.2e-14 cm² passes what s-wave scattering allows at 300 K, so it only shows that the capture is very fast.", "direct_multiphonon_cross_section_at_300_K_cm²": {"HSE06": 2.5e-13, "DD-r²SCAN": 2.5e-13, "r²SCAN": 3.4e-13}, "its_range_among_the_hybrids_in_decades": 0.0, "in_HSE06": {"coupling_eV_per_u½Å": 0.021, "coupling_taken_at": "H_i–O_i(0)", "Sommerfeld_factor_at_300_K": 5.4, "coefficient_at_300_K_cm³_per_s": 4.2e-06, "cross_section_cm²": {"150 K": 4.6e-13, "450 K": 1.6e-13}, "its_activation_energy_near_300_K_eV": -0.03}}, "agreement_between_methods": {"the_level_lies": {"in the gap's lower half": "HSE06, DD-r²SCAN and r²SCAN", "in the gap's upper half": "HISS"}, "the_lower_barrier_on_the_curves_is": {"neither, within 0.05 eV or both too high": "HSE06, DD-r²SCAN and r²SCAN"}, "the_electron's_capture_is": {"inverted": "HSE06, DD-r²SCAN, HISS and r²SCAN"}, "the_hole's_capture_is": {"inverted": "HSE06, DD-r²SCAN and HISS", "not inverted": "r²SCAN"}, "range_of_λ_among_the_hybrids_as_percent_of_its_mean": 19}, "atoms_in_HSE06": {"orbital_that_takes_the_carrier": "By Löwdin's projections at x = 0.5 and one k-point, which can make like atoms differ, it has 40% on Ge2 (mostly p), and 11% on the half of the atoms that is furthest from the defect.", "bonds_and_near_distances_that_change_most_Å_from_0_to_-1": ["Ge2–Si1 3.141 → 2.578", "Si1–H1 1.519 → 1.599", "Ge1–O1 1.836 → 1.802", "Ge1–Si2 2.408 → 2.373", "Ge2–Si5 2.386 → 2.420", "Ge2–Si6 2.386 → 2.420"], "columns": "atom | place at x = 0, in Å from the defect's middle | move to x = 1, in Å | moments at x = 0 and 1, in μB", "nearest_atoms": ["H1 | 1.04 0.46 0.46 | -0.20 -0.11 -0.11 | 0.00 0.00", "O1 | -1.04 -0.46 -0.46 | -0.20 0.06 0.06 | 0.04 0.00", "Si1 | 0.58 -0.56 -0.56 | -0.25 -0.16 -0.16 | 0.06 0.00", "Ge1 | -1.72 0.75 0.75 | -0.04 0.07 0.07 | 0.02 0.00", "Si2 | 0.02 1.93 1.93 | 0.03 -0.01 -0.01 | 0.01 0.00", "Ge2 | -1.37 -2.30 -2.30 | 0.24 0.08 0.08 | 0.41 0.00", "Si3 | 2.85 1.96 -0.88 | -0.03 -0.02 0.00 | 0.01 0.00", "Si4 | 2.85 -0.88 1.96 | -0.03 0.00 -0.02 | 0.01 0.00", "Ge3 | 1.42 3.31 0.52 | 0.00 0.00 0.00 | 0.00 0.00", "Ge4 | 1.42 0.52 3.31 | 0.00 0.00 0.00 | 0.00 0.00", "Ge5 | 1.56 0.58 -2.37 | -0.05 -0.04 0.04 | 0.01 0.00", "Ge6 | 1.56 -2.37 0.58 | -0.05 0.04 -0.04 | 0.01 0.00", "Si5 | -2.73 -0.83 -3.60 | 0.07 -0.06 0.05 | 0.03 0.00", "Si6 | -2.73 -3.60 -0.83 | 0.07 0.05 -0.06 | 0.03 0.00"]}, "curves_in_HSE06": {"columns": "x | Q in u½Å | the cell's energy in eV above its own minimum, of H_i–O_i(0) | of H_i–O_i(-1). Brackets mark a point that the curve leaves out, as one charge's electrons are changing their state there or before it, and a dash one that wasn't obtained.", "points": ["-2.17 | -7.98 | 2.601 | –", "-1.64 | -6.00 | 1.413 | (2.320)", "-1.12 | -4.10 | 0.625 | (1.513)", "-0.59 | -2.18 | 0.164 | 0.947", "0.00 | 0.00 | 0.000 | 0.476", "0.25 | 0.92 | 0.026 | 0.307", "0.50 | 1.83 | 0.097 | 0.159", "0.75 | 2.75 | 0.208 | 0.047", "1.00 | 3.67 | (0.346) | 0.000", "1.45 | 5.33 | (0.722) | 0.245", "1.68 | 6.16 | (1.123) | 0.646", "1.93 | 7.09 | (1.904) | 1.456", "2.16 | 7.94 | – | 2.664"]}, "host_crystal": {"primitive_cell_Å": ["2.7734 -2.7734 0.0000", "-2.7734 0.0000 -2.7734", "2.7734 2.7734 0.0000"], "supercell_matrix": [[3, 6, 3], [3, 0, 3], [3, 0, -3]], "nearest_image_Å": 16.6, "means_over_directions_in_HSE06": {"optical_permittivity": 12.37, "static_permittivity": 12.4}, "masses_of_one_band_and_valley_in_HSE06": {"electron": {"density_of_states": 0.33, "harmonic_mean": 0.26}, "hole": {"density_of_states": 0.46, "harmonic_mean": 0.16}}}, "notes_on_the_results": {"notes_with_values_in_HSE06_unless_they_name_another_method": ["H_i–O_i(0) is never the lowest charge (a negative U), by at least 0.21 eV: +1 and -1 are equal at 0.68 eV from the valence band's edge.", "In HSE06 and HISS the curves leave out one or more points at or between the minima, from where the energy or slope breaks from their trend, so barriers beyond that are less sure.", "In HISS the range of the hole's barrier includes an extension from a point at which two orbitals seem to mix, which tends to be too high."]}, "run_times": ["HSE06 relaxation and search for lower electronic states in our DFT code, 3 runs (218 atoms): 55 to 75 s each on one H100.", "HSE06 in our DFT code: both charges' relaxations, the points of both curves, and the searches for lower electronic states (218 atoms): 634 s on one H100.", "HSE06 relaxation of the perfect supercell, and band edges in the primitive cell, in our DFT code (216 atoms): 23 s on one H200.", "HSE06 electron–phonon couplings with the band edges in our DFT code (218 atoms): 685 s on one H100.", "DD-r²SCAN in our DFT code: both charges' relaxations, the points of both curves, and the searches for lower electronic states (218 atoms): 888 s on one H100.", "DD-r²SCAN relaxation of the perfect supercell, and band edges in the primitive cell, in our DFT code (216 atoms): 26 s on one H100.", "HISS in our DFT code: both charges' relaxations, the points of both curves, and the searches for lower electronic states (218 atoms): 780 s on one H100.", "HISS relaxation of the perfect supercell, and band edges in the primitive cell, in our DFT code (216 atoms): 33 s on one H100.", "r²SCAN in our DFT code: both charges' relaxations, the points of both curves, and the searches for lower electronic states (218 atoms): 4,601 s on 32 vCPUs (AMD EPYC).", "r²SCAN relaxation of the perfect supercell, and band edges in the primitive cell, in our DFT code (216 atoms): 223 s on 32 vCPUs (Intel Xeon)."]}